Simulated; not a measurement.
{"formula": "Ba2ScGaSe5", "space_group": "Cmc2_1", "property": "orbital make-up of the electronic states", "method": {"name": "r²SCAN+rVV10, with Löwdin's projections of the states", "program": "our DFT code", "known_error": "In our tests on 61 crystals, our DFT code and VASP agreed within 0.05 eV on a centre and 1 point on a share nine times in ten, but another choice of orbitals often changes a share by 10 to 60% of itself, and typically moves a centre by 0.1 eV, or by 0.3 for an early metal's d and 0.7 for a metal's p."}, "notes": ["Our DFT code projects the states on free atoms' orbitals, made orthogonal by Löwdin's method, and our own script averages over energy, so counts and shares are approximate.", "A shell's centre is the mean energy of the middle 80% of its filled states, over all its element's atoms, and its marks are the means around their 10% and 90% points. Its count includes its share of the bonds, so a formally empty shell has one too.", "Energies are from the valence-band top, and states are counted down to −17 eV. A shell may have gaps between its marks, so its centre is a mean and needn't be a level. Weight in a distant band can pull a mark far out, and the centre too.", "The shares of the highest filled and the lowest empty state are means over any states that are degenerate with them. Those within 0.3 eV can differ, since a flatter band nearby can outweigh that state.", "The rest of the states lies in shells that aren't named, such as most elements' outer s, or in no orbital, as between the atoms. Most metals' empty p shells aren't projected on, so their neighbours' counts and shares take in part of that weight.", "The empty d shell of Ba is projected on for the shares, and not for the counts.", "The d shells of Ba and Sc are wide enough to take in part of the neighbours' states, so their weight in the filled states can be too high.", "These states are calculated without spin–orbit coupling, which would split Ba 5p and Se 4p.", "The remaining notes are on the crystal's structure and ground state.", "The gap in r²SCAN+rVV10 is typically 20 to 30% too narrow, by our tests."], "structure": {"cell": {"a": 4.107, "b": 18.608, "c": 13.159}, "sites": [["Ba", "4a", 0, 0.1216, 0], ["Ba", "4a", 0, 0.131, 0.3673], ["Sc", "4a", 0, 0.2073, 0.6631], ["Ga", "4a", 0, 0.4395, 0.2556], ["Se", "4a", 0, 0.05, 0.6501], ["Se", "4a", 0, 0.296, 0.0307], ["Se", "4a", 0, 0.3122, 0.3079], ["Se", "4a", 0, 0.3459, 0.6813], ["Se", "4a", 0, 0.5008, 0.4118]], "relaxed_in": "r²SCAN+rVV10", "starting_structure": "a calculated one from the Alexandria database"}, "values": {"filled_shells": {"Ba 5p": {"electrons_per_atom": 6.0, "centre_eV": -12.17, "lower_mark_eV": -12.9, "upper_mark_eV": -11.1}, "Sc 3d": {"electrons_per_atom": 1.6, "centre_eV": null, "lower_mark_eV": null, "upper_mark_eV": -0.9}, "Ga 4s": {"electrons_per_atom": 1.0, "centre_eV": -6.94, "lower_mark_eV": -13.1, "upper_mark_eV": -4.7}, "Ga 4p": {"electrons_per_atom": 1.8, "centre_eV": null, "lower_mark_eV": null, "upper_mark_eV": -1.9}, "Se 4p": {"electrons_per_atom": 5.0, "centre_eV": -1.73, "lower_mark_eV": -3.7, "upper_mark_eV": -0.6}}, "shares_within_0.3_eV_of_the_valence_band_top_percent": {"Se 4p": 91, "Ba 5d": 4, "Sc 3d": 2, "Ga 4p": 1, "the rest": 2}, "shares_within_0.3_eV_of_the_conduction_band_bottom_percent": {"Ga 4s": 30, "Se 4p": 24, "Ga 4p": 13, "Ba 5d": 10, "Sc 3d": 9, "the rest": 13}, "shares_of_the_highest_filled_state_percent": {"Se 4p": 94, "Sc 3d": 2, "Ba 5d": 1, "Ga 4p": 1, "the rest": 2}, "shares_of_the_lowest_empty_state_percent": {"Ga 4s": 35, "Se 4p": 23, "Ga 4p": 15, "Ba 5d": 8, "Sc 3d": 3, "the rest": 17}}, "ground_state": {"method": "r²SCAN+rVV10", "program": "our DFT code", "energy_above_hull_meV_per_atom": 4, "magnetic_order": "none"}, "notes_on_the_results": {"notes": ["Part of Sc 3d lies far down, among the s bands, which pull its lower mark down to −7.8 eV, and can pull its centre too, which comes out at −1.97 eV, so neither is given as a value.", "Part of Ga 4p lies far down, among the s bands, which pull its lower mark down to −12.7 eV, and can pull its centre too, which comes out at −5.55 eV, so neither is given as a value.", "The highest energy at which Ba 5p holds most of the states is −11.74 eV, with no empty range between that and the next filled states."]}, "run_times": {"this_property": ["Our DFT code, r²SCAN+rVV10 single point with density of states, 2 runs (18 atoms, 108 k-points, 980-point k-mesh for the density of states): 2.9 to 3.7 min each on 16 vCPUs (AMD EPYC).", "Of these, the runs added for the analysis of the shells (methods run: r²SCAN+rVV10) used 47 vCPU-minutes.", "Of these, the runs added for the analysis of the band edges (methods run: r²SCAN+rVV10) used 59 vCPU-minutes.", "A calculation may also rest on runs that weren't added for it."]}}